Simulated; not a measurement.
{"fragment": "CH3", "formula": "CH3", "covered_by": "C*, 11 in the cell, or 9.5 a nm²", "face": "Al₃Sc(111)", "about": "Part of a network of reactions for the thermal atomic layer deposition of Al3Sc on itself. The slab was cut from the crystal at rev-vdW-DF2's lattice (a = 4.094 Å), and is 7.3 Å thick, with its lowest 50% of atoms held and Al and Sc outermost. In rev-vdW-DF2 it had the lowest surface energy of 9 endings of 5 low-index faces that aren't polar, each in its smallest cell, at chemical potentials midway between those of the film's equilibria with its two neighbouring solids. In rev-vdW-DF2's tests of this slab with Cl, CO and an adatom, a finer k-mesh than the energies' moved an energy of adsorption by up to 0.03 eV (2.3%), a wider cell (where the site was the same) by 0.04 eV (2.8%), and more held layers by 0.11 eV (7.6%), where the percentages are of those energies' mean size.", "method": "Plane-wave PAW DFT in our DFT code. rev-vdW-DF2 made the structures and vibrations, from starts that learned potentials proposed, and r²SCAN+rVV10, optB88-vdW and RPBE are single points on those structures. optB88-vdW is close kin to rev-vdW-DF2, so their agreement shows little. RPBE has no dispersion, so it binds large fragments too weakly, to the slab and to each other. A star marks what is adsorbed. Energies are electronic, with no zero-point energy unless they say so. PET-MAD ran with D3 dispersion. The slab is Al48Sc16, with its lowest 32 atoms held, in a cell of 1.16 nm² by 25 Å, with a dipole correction. Its k-mesh is 2×2 shifted for structures and 3×3 shifted for energies, which are extrapolated from a Gaussian smearing of 0.2 eV. Each energy had a search for lower electronic states. rev-vdW-DF2's also tested for a magnet, and the other methods have spin only where it found one. In a bond or a structure the slab's atoms are marked (s) and the layer's (l), and z is from the slab's highest atom under the layer alone. Atoms count as bonded within 1.22 times the sum of their covalent radii plus 0.1 Å, and hollows of different stacking aren't told apart. Wavenumbers are with the slab held still, so by the reduced mass the stretch of a bond to one of its atoms is too low, by up to about half where that atom is much the lighter. The layer is held still too, so the stretch of a heavy atom's bond to one of its light atoms can be several times too low. The layer's copies are spectators, and whatever the equation names is added to them. Every structure has that same count, which stay whole on the slab but are arranged anew, and its energy is taken against the layer alone, as its own search arranged it, which needn't be the lowest way. What is added can squeeze the spectators into the rest of a small cell, which can cost more than on a wide face at this coverage. Only a metal atom that is added, bare or in a complex, may bond to spectators, and not if one of its ligands is their like. Any other bond to one counts as another species, and so as another step. Whether such a layer would form, or last at a process's temperature, isn't tested here.", "the_layer_alone_in_rev-vdW-DF2": {"copies_by_their_bonds": {"C to 4 Al and 2 Sc": 5, "C to 3 Al and 1 Sc": 3, "C to 3 Al and 2 Sc": 2, "C to 3 Al and 3 Sc": 1}, "copies_under_a_slab_atom": 4, "it_rebuilds_the_face": "It moves atoms of the slab by up to about 1.6 Å."}, "known_errors": ["Against 9 binding energies of H, O and small molecules on Ru, Rh and Ir, derived from measurements, the mean absolute error was 0.33 eV (29% of the mean size) in rev-vdW-DF2, 0.49 (43%) in r²SCAN+rVV10, 0.33 (29%) in optB88-vdW and 0.29 (25%) in RPBE. In rev-vdW-DF2, all of them were too strong. RPBE's error is mostly that of NH₃ and two alkanes, which it binds too weakly or not at all. In rev-vdW-DF2, 7 differences between them of over 0.2 eV (0.61 on average) were 25% off, and 100% had the right sign. So rev-vdW-DF2 missed our pass mark (0.2 eV and 25%, with differences under 50% off and 85% right in sign). Trends between faces are barely tested. No measured case had a halogen, a precursor or a large ligand, or was on Mo or a compound.", "That check is of clean faces. Among spectators only two values were checked, water's binding among O on Ru and CO's barrier to burning among O on Rh (with 0.44 of a layer, against the measured 0.5), and the mean absolute error was 0.18 eV (20% of the mean size) in rev-vdW-DF2, 0.33 (37%) in r²SCAN+rVV10, 0.18 (21%) in optB88-vdW and 0.27 (30%) in RPBE. These are too few for a pass.", "A lower arrangement may exist. A fragment that is no step's reactant has seldom had such a start.", "Of 161 random states and tops on covered faces, a search twice as long from another seed found one lower by over 0.1 eV for 29 (18%), by 1.12 eV at most, and only a higher one for 25. It found one for 1 of the 2 that had none.", "In 14 random cases with no spin in the narrower cells, VASP's r²SCAN+rVV10 gave the saddles' heights over their two ends within 0.008 eV of this program's on average (1.0% of their mean size), and 0.04 eV at worst."], "search": "The learned potential PET-MAD relaxed 56 starts, and then 32 changes to the lowest. Some were set aside, as it bonded to a spectator (6 starts); one of the slab's atoms left its site (1 start); two spectators came within bonding distance (1 start). Another learned potential relaxed the lowest again. DFT relaxed 5 of the proposed structures.", "reaction": "CH3(g) → CH3*", "its_energy_eV": {"covered": {"r²SCAN+rVV10": -2.13, "optB88-vdW": -2.2, "RPBE": -1.72, "signs": "agree"}, "clean": {"rev-vdW-DF2": -2.17, "r²SCAN+rVV10": -2.07, "optB88-vdW": -2.15, "RPBE": -1.66}}, "rise_from_the_clean_face_eV": {"r²SCAN+rVV10": -0.06, "optB88-vdW": -0.05, "RPBE": -0.06, "signs": "agree"}, "in_rev-vdW-DF2": {"bonded": "C to 1 Al and 1 Sc", "bonded_on_the_clean_face": "C to 1 Al and 1 Sc; H to 1 Sc", "bonds_to_the_slab_Å": {"C1–Al(s)": [2.1], "C1–Sc(s)": [2.58]}, "own_bonds_Å": {"C1–H2": 1.11, "C1–H3": 1.1, "C1–H4": 1.11}, "bader_charge_e": -0.78, "bader_charges_e": {"C1": -0.77, "H2": 0.02, "H3": -0.01, "H4": -0.01}, "work_function_eV": {"the_layer_alone": 4.13, "with_it": 3.89}, "wavenumbers_cm-1": "110 124 208 381 518 613 1230 1351 1384 2844 2905 2936", "to_the_nearest_spectators_Å": ["H4–C(l) 2.91", "C1–C(l) 3.31", "C1–C(l) 3.61"], "structure_Å": "C1 0.00 0.00 0.82; H2 0.43 -0.52 1.70; H3 -0.07 1.06 1.13; H4 -1.04 -0.38 0.79; Sc(s) -0.91 -0.27 -1.58; Al(s) 1.57 -0.75 -0.36; C(l) -2.92 0.61 -1.19; C(l) 2.68 0.68 -1.01; C(l) -0.08 1.65 -2.40"}, "doubts": ["Some of these results are doubtful; see the notes after them."], "notes_on_the_results": {"doubts": ["CH3*, with the layer, moves an atom of the slab by about 1.78 Å, so it doesn't simply lie on the face as that was cut.", "In rev-vdW-DF2 1 of 5 starts of CH3* didn't stay as they were. The lowest of those moved an atom of the surface by 2.4 Å, 0.26 eV above the given state."]}, "run_times": ["a search for a fragment's layers with the learned potential PET-MAD (80 atoms): 2,772 s on 16 vCPUs (AMD EPYC).", "anneals by molecular dynamics, and relaxations with a learned potential, and not DFT (75 atoms): 147 s on one shared H100.", "relaxations with a learned potential, and not DFT, 2 runs (75 to 79 atoms): 2 to 3 s each on one shared H100.", "rev-vdW-DF2 relaxation of a slab in our DFT code, 10 runs (75 to 79 atoms): 30 to 303 s each on 16 vCPUs (AMD EPYC, Intel Xeon).", "rev-vdW-DF2 single point on a slab in our DFT code, with a search for lower electronic states, 7 runs (75 to 79 atoms): 15 to 525 s each on 16 vCPUs (AMD EPYC, Intel Xeon).", "a search for a fragment's poses with the learned potential PET-MAD (68 atoms): 112 s on 16 vCPUs (AMD EPYC).", "a search for a fragment's poses among spectators with the learned potential PET-MAD (79 atoms): 476 s on 16 vCPUs (Intel Xeon).", "r²SCAN+rVV10 single point on a slab in our DFT code, with a search for lower electronic states, 3 runs (75 to 79 atoms): 116 to 231 s each on 16 vCPUs (AMD EPYC, Intel Xeon).", "optB88-vdW single point on a slab in our DFT code, with a search for lower electronic states, 3 runs (75 to 79 atoms): 33 to 41 s each on 16 vCPUs (AMD EPYC, Intel Xeon).", "RPBE single point on a slab in our DFT code, with a search for lower electronic states, 3 runs (75 to 79 atoms): 24 to 33 s each on 16 vCPUs (AMD EPYC, Intel Xeon).", "rev-vdW-DF2 force constants of an adsorbate by finite differences in our DFT code (79 atoms): 187 s on 16 vCPUs (AMD EPYC)."]}